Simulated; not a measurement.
{"formula": "C14H10CoN6O4", "space_group": "Cc", "property": "magnetic ground state among collinear orders", "method": {"name": "r²SCAN+rVV10", "program": "dft", "known_error": "On insulators without a U in our tests, it told rightly whether a magnet has a net moment or is an antiferromagnet in 124 of 135, missed measured ordered moments by 0.4 μB on average, and gave an order to 9 of 22 that really have none. Its competing phases and elements may have used any of our builds. Put on one zero, their energies agreed within 0.13 meV per atom in nine of ten, but about one magnetic run in fifty ended in another state."}, "notes": ["The moments are spins alone, and a site's is that within a sphere whose radius is about 0.4 of its atom's shortest bond.", "A label such as O4 counts that element's sites, in the structure's order.", "Without a U, the gap in r²SCAN+rVV10 of a compound with moments on an open d shell can be several times too narrow."], "caution": "Some of these results are doubtful; see the notes after them.", "structure": {"cell": {"a": 14.341, "b": 12.192, "c": 9.085, "beta": 108.8}, "sites": [["Co", "4a", -0.0012, 0.1268, -0.0009], ["C", "4a", 0.0039, 0.3981, 0.1941], ["C", "4a", 0.0419, 0.0397, 0.3075], ["C", "4a", 0.0841, 0.2451, 0.6833], ["C", "4a", 0.1245, 0.2972, 0.5836], ["C", "4a", 0.1321, 0.2595, 0.8426], ["C", "4a", 0.2095, 0.3633, 0.6383], ["C", "4a", 0.218, 0.3237, 0.8963], ["C", "4a", 0.2581, 0.3778, 0.7951], ["C", "4a", 0.3194, 0.014, 0.0887], ["C", "4a", 0.3309, 0.0905, 0.5336], ["C", "4a", 0.4021, 0.0579, 0.197], ["C", "4a", 0.4207, 0.1476, 0.5852], ["C", "4a", 0.4483, 0.4814, 0.2056], ["C", "4a", 0.4925, -0.0009, 0.7492], ["O", "4a", 0.0772, 0.0096, 0.4454], ["O", "4a", 0.0757, 0.1136, 0.241], ["O", "4a", 0.4116, 0.4886, 0.5678], ["O", "4a", 0.4152, 0.4057, 0.2701], ["N", "4a", 0.1111, 0.2227, 0.9713], ["N", "4a", 0.1781, 0.2589, 0.0962], ["N", "4a", 0.2424, 0.3191, 0.054], ["N", "4a", 0.27, 0.1593, 0.4276], ["N", "4a", 0.3159, 0.2512, 0.4139], ["N", "4a", 0.4066, 0.2461, 0.5081], ["H", "4a", 0.0176, 0.1969, 0.6397], ["H", "4a", 0.0547, 0.4605, 0.8346], ["H", "4a", 0.0736, 0.3549, 0.2306], ["H", "4a", 0.0893, 0.2876, 0.4597], ["H", "4a", 0.1978, 0.1479, 0.3577], ["H", "4a", 0.238, 0.403, 0.5549], ["H", "4a", 0.2495, 0.0565, 0.0497], ["H", "4a", 0.3023, 0.3519, 0.1392], ["H", "4a", 0.3222, 0.4296, 0.8391], ["H", "4a", 0.3978, 0.1391, 0.2429]], "relaxed_in": "r²SCAN+rVV10", "starting_structure": "a measured one from the Crystallography Open Database"}, "values": {"magnetic_order": "antiferromagnetic", "kind_of_order_is_decided_in_this_method": true, "net_moment_μB_per_formula_unit": 0.0, "site_moments_μB": {"Co": [2.57, -2.57], "O4": [0.03, -0.03]}, "list_of_orders": [{"order": "the ground state's order (spins opposed in all of the Co–Co pairs at 5.50 Å and all at 7.75 Å)", "energy_meV_per_magnetic_atom": -11.2}, {"order": "spins opposed in all of the Co–Co pairs at 5.50 Å and half at 7.75 Å", "energy_meV_per_magnetic_atom": -11.2}, {"order": "spins opposed in all of the Co–Co pairs at 5.50 Å and none at 7.75 Å", "energy_meV_per_magnetic_atom": -11.1}, {"order": "spins opposed in half of the Co–Co pairs at 5.50 Å and all at 7.75 Å", "energy_meV_per_magnetic_atom": -5.7}, {"order": "parallel spins", "energy_meV_per_magnetic_atom": 0}]}, "ground_state": {"method": "r²SCAN+rVV10", "program": "dft", "energy_above_hull_meV_per_atom": 239}, "notes_on_the_results": {"notes": ["By their coarse meshes of k-points, the list's energies can be several meV off.", "Spins are opposed in all of the Co–Co pairs at 5.49 Å and in all at 7.75 Å. The spins form alternating (001) layers, 4.3 Å apart.", "This is the lowest state found from ten collinear starts. The list's distances and energies, per Co, are from rougher runs with fewer k-points, on the structure relaxed from parallel spins. With the two compared states relaxed and with the full k-points, this state lies 11.2 meV per Co below parallel spins. The list leaves out further states, from −5.6 up."]}}